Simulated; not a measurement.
{"formula": "Li2CeBiSe4", "space_group": "P2/m", "property": "orbital make-up of the electronic states", "method": {"name": "r²SCAN, with Löwdin's projections of the states", "program": "our DFT code", "known_error": "In our tests on 61 crystals, our DFT code and VASP agreed within 0.05 eV on a centre and 1 point on a share nine times in ten, but another choice of orbitals often changes a share by 10 to 60% of itself, and typically moves a centre by 0.1 eV, or by 0.3 for an early metal's d and 0.7 for a metal's p."}, "notes": ["Our DFT code projects the states on free atoms' orbitals, made orthogonal by Löwdin's method, and our own script averages over energy, so counts and shares are approximate.", "A shell's centre is the mean energy of the middle 80% of its filled states, over all its element's atoms, and its marks are the means around their 10% and 90% points. Its count includes its share of the bonds, so a formally empty shell has one too.", "Energies are from the valence-band top, and states are counted down to −12 eV, or −17 for Ce 5d, Bi 6s, Bi 6p and Se 4p. A shell may have gaps between its marks, so its centre is a mean and needn't be a level. Weight in a distant band can pull a mark far out, and the centre too.", "The shares of the highest filled and the lowest empty state are means over any states that are degenerate with them. Those within 0.3 eV can differ, since a flatter band nearby can outweigh that state.", "The rest of the states lies in shells that aren't named, such as most elements' outer s, or in no orbital, as between the atoms. Most metals' empty p shells aren't projected on, so their neighbours' counts and shares take in part of that weight.", "The d shell of Ce is wide enough to take in part of the neighbours' states, so its weight in the filled states can be too high.", "These states are calculated without spin–orbit coupling, which would split Bi 6p, Ce 4f and Se 4p, and could mix or swap the make-up of the band edges.", "The remaining notes are on the crystal's structure and ground state.", "r²SCAN leaves the 4f electron of trivalent Ce at the Fermi level, which can make an insulator a metal. A partly filled 4f shell has several states in r²SCAN, and a calculation can end in one that is up to 0.1 eV per atom above the lowest.", "The ground state leaves out spin–orbit coupling, which may narrow or close its gap.", "Beside the open 4f shell of trivalent Ce, Eu or Yb, the gap in r²SCAN usually opens at the 4f levels, and was 4 to 8 times too narrow in our tests on five oxides.", "r²SCAN can choose the wrong magnetic order, or give one to a crystal that really has none."], "caution": "The crystal's structure or ground state is in some doubt; see the notes after the results.", "structure": {"cell": {"a": 6.998, "b": 4.188, "c": 7.242, "beta": 110.21}, "sites": [["Li", "1a", 0, 0, 0], ["Li", "1f", 0, 0.5, 0.5], ["Ce", "1e", 0.5, 0.5, 0], ["Bi", "1g", 0.5, 0, 0.5], ["Se", "2m", 0.24, 0, 0.7438], ["Se", "2n", 0.2384, 0.5, 0.2494]], "relaxed_in": "r²SCAN", "starting_structure": "a calculated one from the Alexandria database"}, "values": {"filled_shells": {"Ce 5d": {"electrons_per_atom": 1.8, "centre_eV": null, "lower_mark_eV": null, "upper_mark_eV": -2.0}, "Ce 4f": {"electrons_per_atom": 1.2, "centre_eV": -0.25, "lower_mark_eV": -2.1, "upper_mark_eV": 0.0}, "Bi 6s": {"electrons_per_atom": 2.0, "centre_eV": -11.07, "lower_mark_eV": -14.1, "upper_mark_eV": -4.2}, "Bi 6p": {"electrons_per_atom": 2.2, "centre_eV": null, "lower_mark_eV": null, "upper_mark_eV": -3.1}, "Se 4p": {"electrons_per_atom": 4.8, "centre_eV": -2.87, "lower_mark_eV": -4.6, "upper_mark_eV": -1.7}}, "shares_within_0.3_eV_of_the_valence_band_top_percent": {"Ce 4f": 99}, "shares_within_0.3_eV_of_the_conduction_band_bottom_percent": {"Ce 4f": 53, "Bi 6p": 25, "Se 4p": 9, "Ce 5d": 2, "the rest": 11}, "shares_of_the_highest_filled_state_percent": {"Ce 4f": 99}, "shares_of_the_lowest_empty_state_percent": {"Bi 6p": 50, "Ce 4f": 17, "Se 4p": 8, "the rest": 25}}, "ground_state": {"method": "r²SCAN", "program": "our DFT code", "energy_above_hull_meV_per_atom": null, "magnetic_order": "antiferromagnetic", "kind_of_order_is_decided_in_this_method": false}, "notes_on_the_results": {"notes": ["Part of Ce 5d lies far down, among the s bands, which pull its lower mark down to −12.5 eV, and can pull its centre too, which comes out at −4.07 eV, so neither is given as a value.", "Part of Bi 6p lies far down, among the s bands, which pull its lower mark down to −11.0 eV, and can pull its centre too, which comes out at −4.81 eV, so neither is given as a value.", "The remaining notes are on the crystal's structure and ground state.", "The magnetic order is undecided, since the lowest states are too close to rank with confidence.", "The f electrons can settle in several states here, and a plain start needn't reach the lowest. So after a first relaxation and search of the magnetic orders, our DFT code searched for it, on coarse settings and with no symmetry imposed. The r²SCAN structure and order were then found again, starting from that search's orbitals. A lower state may still exist, as in a larger cell. The crystal isn't compared with competing phases, since their orbitals weren't searched in that way. The ground state wasn't run with spin–orbit coupling, since such a run can't be started from chosen orbitals here."]}, "run_times": {"this_property": ["Our DFT code, r²SCAN single point with density of states (16 atoms, 100 k-points, 504-point k-mesh for the density of states, spin-polarised): 15 min on 16 vCPUs (Intel Xeon)."]}}